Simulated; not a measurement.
{"formula": "Cs4Mg3H10", "space_group": "Cmce", "property": "point defect", "of": {"defect": "Li on Mg's site", "site": ["Mg", "4a", 0, 0, 0]}, "method": {"name": "r²SCAN supercell at one k-point, searched from several starting structures in PBEsol, corrected for its size, and set against HSE06's band edges", "program": "VASP 6.6.1, with our DFT code for the band edges and the permittivity, and pydefect 0.10.1 for the correction", "known_error": "Twenty-four acceptors' levels were 0.26 eV from measured ones on average, and mostly too deep; formation energies were 0.5 eV off for Schottky and Frenkel pairs, nearly all in halides, and a like calculation of neutral oxygen vacancies was 0.8 eV off."}, "notes": ["This Li has no valence electron left to give once the defect's charge is −1, so at +1 the further holes are on the host's atoms. Only the nearest neighbours are listed, so longer bonds may be left out. HSE06 often makes so wide a gap too narrow, by a few tenths of an eV or, in the widest, by over 2 eV, so levels may lie further from one edge or both than is given, and one just inside the true gap may be missed. The edges' error also passes into the formation energies of charged states, and of those with a shallow or localised carrier.", "The remaining notes are on the crystal's structure and ground state.", "The measured crystal that matches it was made under high pressure, and may be only metastable at normal pressure.", "The gap in r²SCAN is typically 20 to 30% too narrow, by our tests."], "caution": "Some of these results are doubtful; see the notes after them.", "values": {"host_band_gap_eV": 4.27, "stable_charges": [1, -1], "transition_levels": [{"charges": "+1/-1", "above_valence_band_eV": 2.15, "below_conduction_band_eV": 2.12}], "formation_energy_with_fermi_level_at_valence_band_top_eV": {"+1": -0.79, "-1": 3.51}, "formation_energy_with_fermi_level_in_mid_gap_eV": 1.34, "growth_for_these_energies": {"chemical_potentials_from_elements_at_0_K_eV": {"Li": -0.35, "Mg": 0.0}, "in_equilibrium_with": ["elemental Cs", "elemental Mg", "solid LiH from the Materials Project"]}}, "structure": {"cell": {"a": 6.236, "b": 14.729, "c": 13.708}, "sites": [["Cs", "8f", 0, 0.0464, 0.3609], ["Cs", "8f", 0, 0.2459, 0.1056], ["Mg", "4a", 0, 0, 0], ["Mg", "8f", 0, 0.1168, 0.8441], ["H", "8e", 0.25, 0.3918, 0.25], ["H", "8f", 0, 0.0235, 0.1416], ["H", "8f", 0, 0.2553, 0.3535], ["H", "16g", 0.2056, 0.0945, 0.9603]], "relaxed_in": "r²SCAN", "starting_structure": "a measured one, of the deuterated compound, from the Crystallography Open Database"}, "ground_state": {"method": "r²SCAN", "program": "our DFT code", "energy_above_hull_meV_per_atom": 0, "magnetic_order": "none"}, "notes_on_the_results": {"notes": ["Charges from +1 to −1 were calculated, in a supercell of 102 atoms whose images lie 11.9 Å apart. There, at one mean-value k-point, away from Γ, VASP relaxed 13 defect structures with PBEsol, and then, with r²SCAN, the best at each charge that the defect held. A relaxation stops, often at its first step in the second functional, once it is predicted to gain under 4 meV more in the first or 8 meV in the second, and that gain is counted. One that runs out of steps may have up to 50 meV left. The size correction (after Kumagai and Oba) uses a static permittivity of 7.1 to 9.8 by axis. Of two sites it is on the one that is lowest at a charge of −1, by 0.05 eV in PBEsol. Its other charges were started only there, and on another site its levels may differ.", "Aligned by the mean electrostatic potential, HSE06's valence-band top lies 0.42 eV below r²SCAN's, and its conduction-band bottom 0.11 eV above r²SCAN's, whose gap is 3.75 eV with the supercell's settings. Unless it is said below, a deep level stays put while those edges move, so its depth changes by that edge's shift.", "The level (+1/−1) takes more than one electron at once (negative U), and there the charge 0 lies 0.78 eV higher with its hole self-trapped (and its self-interaction taken out).", "At a charge of −1, it has 6 H at 2.03 to 2.06 Å, where Mg had 6 H at 1.97 Å. At a charge of +1, it has 4 H at 1.77 to 1.84 Å, where Mg had 6 H at 1.97 Å (of which 2 H are now 2.62 to 3.22 Å away), and lies 0.3 Å off the site, and one H atom has moved 3.2 Å off its site, and two H have formed a bond of 0.75 Å.", "By these energies the crystal can't form from H₂ at 1000 K and 1 bar (−0.71 eV for H), so the growth that needs the least of that gas is taken, whether or not it is the best.", "At a charge of 0 the hole is trapped on the sites of two H that were 3.11 Å apart and have joined into H₂, and its level is taken to move with the valence-band top. The orbital beside those two H is unlike the valence band's, so a better functional would move the two differently, and the energy is less certain than usual. Zero-point motion, which is large for H, is left out.", "These further numbers aren't settled. The distortion that traps the hole costs 2.78 eV, so that its light would peak at 0.11 eV.", "With the Fermi level at the valence-band top, the formation energy is 2.13 eV at a charge of 0. By these runs that charge is never stable.", "With the Fermi level less than 0.79 eV above the valence-band top, or less than 0.76 eV below the conduction-band bottom, its energy is below zero, so it would form until it had pushed the Fermi level back."]}, "run_times": {"this_property": ["Our DFT code, r²SCAN single point (34 atoms, 16 k-points): 19 s on 4 vCPUs (Intel Xeon).", "Our DFT code, HSE06 single point with band energies (34 atoms, 12 k-points, bands at 2 k-points): 2.5 min on 16 vCPUs (AMD EPYC).", "Our DFT code, r²SCAN single point with band energies (34 atoms, 40 k-points, bands at 4 k-points): 7 s on 16 vCPUs (AMD EPYC).", "Our DFT code, r²SCAN DFPT Γ-point phonons, permittivity and Born charges with their ground state (34 atoms, 16 k-points, further k-points of its own for the field's response): 74 s on 16 vCPUs (AMD EPYC).", "pydefect, finite-size charge corrections, 28 runs: 2 to 7 s each on 4 vCPUs (AMD EPYC), summing to 86 s.", "Its runs, timed or not, include those on the perfect crystal, and any on an element, but not those behind its hull of competing phases."]}}